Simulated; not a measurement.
{"formula": "RhBr3", "space_group": "C2/m", "property": "Seebeck coefficient against doping and temperature", "of": {"carriers": "holes"}, "method": {"name": "Boltzmann equation at a constant relaxation time, on r²SCAN's bands with spin–orbit coupling and without rVV10", "program": "The DFT code and BoltzTraP2 26.3.1", "known_error": "In our only tests with gaps over 1 eV in r²SCAN, on three oxides and TiCoSb, whose gaps reach 2.2 eV, it fell short of all 14 measured coefficients, typically by a third."}, "notes": ["BoltzTraP2 interpolated the bands from 218 k-points that symmetry leaves distinct, and misses further points near the edges by about 2 meV.", "Each mass is that of one parabolic band with as many holes and the same conductivity or Seebeck coefficient. Those are of the holes alone, and count the undoped crystal's own among them.", "The values without an axis are for grains of all orientations side by side. In so low a symmetry the axes are the conductivity's principal ones, which are found anew at each doping and temperature.", "While one sign of carrier conducts, the coefficient depends on how the relaxation time changes with energy, and not on its length. The second set of values has scattering in proportion to the density of states, which in doped crystals missed measurements by more, nearly always falling short, and sometimes had the wrong sign.", "Doping only moves the Fermi level in the static crystal's bands, which is crude at 10²¹ per cm³. Phonon drag and polarons are left out, and whether the crystal can be so doped or so heated isn't calculated.", "The remaining notes are on the crystal's structure and ground state.", "In our tests on compounds of Rh, Ir, Pd, Pt or Au with oxygen or a halogen, the gap in r²SCAN+rVV10 was typically 30 to 50% narrower than HSE06's, which may itself be too wide."], "caution": "Some of these results are doubtful; see the notes after them.", "values": {"net_doping_per_cm3": [1e+18, 1e+19, 1e+20, 1e+21], "seebeck_coefficient_microvolt_per_K": {"300 K": [663, 466, 279, 124], "600 K": [762, 564, 366, 175], "900 K": [730, 600, 403, 205]}, "seebeck_coefficient_with_scattering_by_density_of_states_microvolt_per_K": {"300 K": [542, 346, 159, 35], "600 K": [674, 476, 280, 108], "900 K": [663, 540, 344, 156]}, "seebeck_coefficient_by_axis_microvolt_per_K": {"best conducting": {"300 K": [658, 461, 274, 124], "600 K": [762, 564, 367, 176], "900 K": [758, 602, 404, 207]}, "second": {"300 K": [679, 482, 294, 131], "600 K": [766, 567, 370, 174], "900 K": [756, 596, 398, 198]}, "third": {"300 K": [640, 443, 255, 100], "600 K": [749, 551, 354, 169], "900 K": [568, 609, 414, 224]}}, "conductivity_over_relaxation_time_1e18_per_ohm_m_s": {"300 K": [0.011, 0.11, 1.1, 8.5], "600 K": [0.0069, 0.069, 0.68, 5.8], "900 K": [0.0051, 0.048, 0.48, 4.3]}, "conductivity_over_relaxation_time_by_axis_1e18_per_ohm_m_s": {"best conducting": {"300 K": [0.016, 0.16, 1.5, 12], "600 K": [0.0095, 0.095, 0.93, 8.0], "900 K": [0.007, 0.067, 0.66, 6.0]}, "second": {"300 K": [0.013, 0.13, 1.3, 11], "600 K": [0.0085, 0.084, 0.83, 7.3], "900 K": [0.0061, 0.059, 0.58, 5.3]}, "third": {"300 K": [0.0053, 0.053, 0.49, 3.3], "600 K": [0.0027, 0.027, 0.26, 2.1], "900 K": [0.0022, 0.019, 0.18, 1.7]}}, "undoped_seebeck_coefficient_microvolt_per_K": {"900 K": -208}, "undoped_seebeck_coefficient_with_scattering_by_density_of_states_microvolt_per_K": {"900 K": -255}, "undoped_seebeck_coefficient_by_axis_microvolt_per_K": {"best conducting": {"900 K": -449}, "second": {"900 K": 95}, "third": {"900 K": -166}}, "undoped_conductivity_over_relaxation_time_1e18_per_ohm_m_s": {"900 K": 0.0019}, "undoped_conductivity_over_relaxation_time_by_axis_1e18_per_ohm_m_s": {"best conducting": {"900 K": 0.0024}, "second": {"900 K": 0.0017}, "third": {"900 K": 0.0017}}, "undoped_carriers_of_each_sign_per_cm3": {"900 K": 1.6e+17}, "fermi_level_below_the_valence_band_top_eV": {"300 K": [-0.12, -0.06, 0.0, 0.08], "600 K": [-0.33, -0.22, -0.1, 0.04], "900 K": [-0.56, -0.39, -0.21, -0.02]}, "conductivity_mass_in_electron_masses": {"300 K": [2.5, 2.5, 2.6, 3.3], "600 K": [4.1, 4.1, 4.2, 4.8], "900 K": [5.9, 5.9, 5.9, 6.6]}, "seebeck_mass_in_electron_masses": {"300 K": [3.7, 3.8, 4.0, 4.7], "600 K": [4.0, 4.0, 4.0, 3.8], "900 K": [3.6, 3.6, 3.5, 3.4]}, "highest_power_factor_over_relaxation_time_1e10_W_per_m_K2_s": {"300 K": 14, "600 K": 18, "900 K": 18}, "doping_at_that_power_factor_per_cm3": {"300 K": 7e+20, "600 K": 9e+20, "900 K": 1e+21}, "seebeck_coefficient_at_that_power_factor_microvolt_per_K": {"300 K": 150, "600 K": 187, "900 K": 205}, "gap_of_these_bands_eV": 1.42}, "structure": {"cell": {"a": 6.297, "b": 10.908, "c": 6.337, "beta": 108.15}, "sites": [["Rh", "4g", 0, 0.1666, 0], ["Br", "4i", 0.2235, 0, 0.2348], ["Br", "8j", 0.2472, 0.3254, 0.2325]], "relaxed_in": "r²SCAN+rVV10", "starting_structure": "a calculated one from the Materials Project"}, "ground_state": {"method": "r²SCAN+rVV10", "program": "dft", "energy_above_hull_meV_per_atom": 0, "magnetic_order": "none"}, "notes_on_the_results": {"notes": ["The undoped crystal's own electrons and holes change the coefficient by 10 μV/K or more up to 10¹⁸ per cm³ at 900 K, and the second set's often at heavier doping and lower temperature too. Those values hang on the gap, and on giving electrons and holes the same relaxation time. r²SCAN usually makes a gap too narrow. HSE06 gives these bands a gap of 2.49 eV.", "The bands have a gap of 1.42 eV, against a gap of 1.43 eV without spin–orbit coupling.", "Within 0.3 eV of their top, the valence bands have maxima at the zone-boundary point k = (0, 1, 0) (one valley), at the zone-boundary point k = (0.5, 0.5, 0) (2 valleys, 0.05 eV lower) and at a point near k = (0.04, 0.99, 0.27) (2 valleys, 0.27 eV lower). Here k is in the reciprocal axes of the conventional cell. Valleys with a barrier of under 15 meV between them count as one.", "The undoped values hang on the gap, and the coefficient above all on the assumption that electrons and holes have the same relaxation time. At 300 and 600 K the gap is too wide for the sums to give them.", "The highest power factor is sought among the dopings of 10¹⁷ to 10²¹ per cm³ that give the coefficient the carriers' own sign, and leave the Fermi level within 0.5 eV of the gap. At 900 K it is still rising at one of those limits."]}, "run_times": {"this_property": ["r²SCAN single point, 2 runs (8 atoms): 6 s (45 k-points) and 14 s (192 k-points) on 4 vCPUs (AMD EPYC).", "r²SCAN single point with band energies, 3 runs (8 atoms, 45 k-points): from 7 s (bands at 17 k-points) to 16 s (bands at 119 k-points) on 4 vCPUs (AMD EPYC), summing to 32 s.", "r²SCAN+SOC single point with band energies, 2 runs (8 atoms, 45 k-points): 14 s (bands at 64 k-points) and 27 s (bands at 194 k-points) on 16 vCPUs (AMD EPYC).", "BoltzTraP2, band interpolation and Boltzmann transport (8 atoms, 11 bands, 218 irreducible k-points): 6 s on 4 vCPUs (AMD EPYC).", "BoltzTraP2, band interpolation and search for valleys (8 atoms, 11 bands, 218 irreducible k-points): 3 s on 4 vCPUs (AMD EPYC).", "Together these used 15 vCPU-minutes."]}}